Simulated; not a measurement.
{"formula": "Ba7GeN6", "space_group": "Pbcn", "property": "Bader charges", "method": {"name": "r²SCAN, with Bader's analysis of the density", "program": "our DFT code", "known_error": "In our tests on over 100 crystals, our DFT code's and VASP's mean charges of an element differed by 0.01 e in the median, and by about 0.3 e at most, in perchlorates, where our DFT code's match a calculation with all the electrons."}, "notes": ["Sites are numbered by element in the order of the structure's list, and are given only where an element's atoms differ by 0.05 e or more.", "A Bader charge is not an oxidation state: in a salt it's usually smaller, and in an alloy it also counts how the atoms share the space.", "Our own script averages the atoms' charges, and gives any maximum of the density on a bond between two like atoms of a non-metal or metalloid to those atoms.", "The remaining notes are on the crystal's structure and ground state.", "The gap in r²SCAN is typically 20 to 30% too narrow, by our tests."], "structure": {"cell": {"a": 12.375, "b": 6.919, "c": 14.418}, "sites": [["Ba", "4c", 0, 0.0741, 0.25], ["Ba", "8d", 0.0369, 0.242, 0.5183], ["Ba", "8d", 0.2102, 0.3994, 0.1285], ["Ba", "8d", 0.2225, 0.3518, 0.8734], ["Ge", "4c", 0, 0.5861, 0.25], ["N", "8d", 0.0423, 0.4262, 0.3529], ["N", "8d", 0.1188, 0.2506, 0.7111], ["N", "8d", 0.1641, 0.109, 0.0012]], "relaxed_in": "r²SCAN", "starting_structure": "a calculated one from the Alexandria database"}, "values": {"mean_charges_e": {"Ba": 1.28, "Ge": 1.74, "N": -1.78}, "charges_of_unlike_sites_e": {"Ba1": 1.31, "Ba2": 1.3, "Ba3": 1.28, "Ba4": 1.25, "N1": -1.77, "N2": -1.77, "N3": -1.82}, "mean_basin_volumes_Å3": {"Ba": 26.2, "Ge": 10.1, "N": 19.1}}, "ground_state": {"method": "r²SCAN", "program": "our DFT code", "energy_above_hull_meV_per_atom": 27, "magnetic_order": "none"}, "run_times": {"this_property": ["Our DFT code, r²SCAN single point with Bader charges (56 atoms, 32 k-points): 73 s on 16 vCPUs (Intel Xeon)."]}}